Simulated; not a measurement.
{"formula": "ZnMo2O4", "space_group": "Fd-3m", "property": "effective masses", "method": {"name": "r²SCAN+U without spin–orbit coupling or phonons, as the bare bands' conductivity masses, averaged over each edge's carriers at 300 K", "program": "The DFT code and BoltzTraP2 26.3.1", "known_error": "We have no test on magnets, whose masses depend strongly on the functional and the U."}, "notes": ["The distance to the next band is the least at one k-point, among the states within 0.1 eV of the edge.", "The masses are averaged over magnetic domains.", "The moments are held in their order, which a real crystal may have lost at 300 K. Another order, even of nearly the same energy, can halve or double a heavy mass.", "These masses can depend strongly on the U, and with the same U two codes differed by a quarter in one of our tests. Real carriers in such a crystal may hop as small polarons, which are left out.", "The remaining notes are on the crystal's structure and ground state.", "The gap in r²SCAN+U may be too narrow, but a U on Mo or W can also open a gap in a crystal that is really a metal.", "r²SCAN+U can choose the wrong magnetic order, or give one to a crystal that really has none."], "caution": "The crystal's structure or ground state is in some doubt; see the notes after the results.", "values": {"electron_mass_mₑ": 0.52, "electron_density_of_states_mass_mₑ": 0.5, "effective_density_of_conduction_states_at_300_K_per_cm3": 8.9e+18, "distance_to_the_next_conduction_band_of_its_spin_eV": 0.6, "hole_mass_mₑ": 2.6, "hole_density_of_states_mass_mₑ": 2.4, "effective_density_of_valence_states_at_300_K_per_cm3": 9.4e+19, "distance_to_the_next_valence_band_of_its_spin_eV": 0.09}, "structure": {"origin_choice": 2, "cell": {"a": 8.763}, "sites": [["Zn", "8a", 0.125, 0.125, 0.125], ["Mo", "16d", 0.5, 0.5, 0.5], ["O", "32e", 0.2558, 0.2558, 0.2558]], "relaxed_in": "r²SCAN+U (U = 2.7 eV on Mo)", "starting_structure": "a calculated one from the Alexandria database"}, "ground_state": {"method": "r²SCAN+U", "program": "dft", "energy_above_hull_meV_per_atom": 0, "magnetic_order": "antiferromagnetic"}, "notes_on_the_results": {"notes": ["The magnetic cell is twice as large as the crystal's primitive cell. That folds the bands, so the next band can be the same one, brought from another wavevector.", "The remaining notes are on the crystal's structure and ground state.", "In its magnetic order, a distortion strains the crystal by up to 0.9% and shifts atoms by up to 0.04 Å, which is averaged out in the structure that is given.", "A U works against bonds between atoms of Mo or W, and favours moments in their place. In this crystal, atoms of Mo or W have moments, and their polyhedra share edges or faces. Not all such neighbours really bond. But if these do, their moments, their couplings and the gap may be false, and a form with shorter bonds may be more stable. An oxide may also seem much more stable than it is: of 36 with such moments, the U lowered the energy above the hull in 28, and by over 100 meV per atom in 11."]}, "run_times": {"this_property": ["r²SCAN+U single point with band energies, 6 runs (28 atoms, 108 k-points, spin-polarised): from 14 s (bands at 3 k-points) to 3.2 min (bands at 320 k-points) on 16 vCPUs (AMD EPYC), summing to 8.9 min.", "BoltzTraP2, band interpolation and Boltzmann transport (28 atoms, 10 bands, 206 irreducible k-points): 8 s on 4 vCPUs (AMD EPYC).", "Together these used 2.4 vCPU-hours."]}}